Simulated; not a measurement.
{"formula": "YMoB4", "space_group": "Pbam", "property": "band gap under pressure", "method": {"name": "r²SCAN, from cells of slightly less and more volume with the shape and atoms relaxed, at 0 K", "program": "dft", "known_error": "In our tests of r²SCAN on nine mostly stiff crystals without moments, the gap's dE/d ln V was on average 1.0 eV from the measured one and its dE/dP 7 meV per GPa, though a soft crystal's error per GPa can be many times that."}, "notes": ["The remaining notes are on the crystal's structure and ground state.", "In an intermetallic compound, boride, carbide or silicide of a transition metal, the gap in r²SCAN can be too wide as well as too narrow."], "caution": "Some of these results are doubtful; see the notes after them.", "structure": {"cell": {"a": 6.024, "b": 11.638, "c": 3.623}, "sites": [["Y", "4g", 0.1272, 0.1496, 0], ["Mo", "4g", 0.1285, 0.417, 0], ["B", "4h", 0.0241, 0.6933, 0.5], ["B", "4h", 0.1138, 0.5473, 0.5], ["B", "4h", 0.1339, 0.9682, 0.5], ["B", "4h", 0.2141, 0.8142, 0.5]], "relaxed_in": "r²SCAN", "starting_structure": "a measured one from the Crystallography Open Database"}, "values": {"gap_slope_with_pressure_meV_per_GPa": -4.2, "gap_slope_with_log_volume_eV": 0.93, "least_direct_gap_slope_with_log_volume_eV": 0.64, "hydrostatic_bulk_modulus_GPa": 220}, "ground_state": {"method": "r²SCAN", "program": "dft", "energy_above_hull_meV_per_atom": 0, "band_gap_eV": 0.32, "magnetic_order": "none"}, "notes_on_the_results": {"notes": ["With 1% less and more volume (steps of 0.01 in ln V), and the shape and atoms relaxed, the pressure changes by +2.25 and −2.16 GPa, which is a bulk modulus of 220 GPa. Each 1% of volume changes a by 0.32%, b by 0.32% and c by 0.36%.", "The r²SCAN gap changes by −9 meV when squeezed and by +9 meV when stretched, so dE/d ln V is 0.93 eV and dE/dP is −4.2 meV per GPa.", "The least direct gap changes by −6 meV when squeezed and by +6 meV when stretched, so its dE/d ln V is 0.64 eV and its dE/dP is −2.9 meV per GPa.", "A slope of under 1 eV in the volume is within the method's error, so even its sign is unsure."]}, "run_times": {"this_property": ["r²SCAN relaxation in a fixed cell, 6 runs (24 atoms, 162 k-points): from 10 s (1 step) to 20 s (3 steps) on 16 vCPUs (AMD EPYC), summing to 87 s.", "r²SCAN single point with band energies, 3 runs (24 atoms, 135 k-points, bands at 41 k-points): 7 to 9 s each on 16 vCPUs (AMD EPYC), summing to 24 s.", "Together these used 30 vCPU-minutes."]}}